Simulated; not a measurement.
{"formula": "Sr6Ni5O15", "space_group": "R32", "property": "lattice thermal conductivity", "of": {"temperature_K": 600}, "method": {"name": "the phonons' Boltzmann equation with three-phonon, four-phonon and isotope scattering but none by spins, and wave-like tunnelling between branches, on forces from r²SCAN+U", "program": "The DFT code, phono3py 4.13 and FourPhonon 1.3, with our own scripts for the force constants", "known_error": "In our test of r²SCAN near 300 K on 7 crystals with such strongly damped phonons, it was typically a factor of 1.4 from the measured value, and mostly too low. None of those was a metal or a magnet, or held hydrogen."}, "notes": ["The crystal is taken as perfectly ordered, and any mixing of its elements on one kind of site, as in a solid solution, would usually lower the conductivity, and greatly if their masses differ widely.", "The conductivity is a mean over directions, for the perfect lattice as it is at 0 K, whether or not that survives to this temperature.", "The force constants were fitted to the forces in 52 randomly displaced supercells, with Born charges found by perturbation theory with PBEsol+U, on the crystal as relaxed in that, with a U of 6.2 eV on Ni.", "The forces are those of the ferromagnetic state that was calculated, at 0 K. Heat that the spins carry is left out, and so is their scattering of phonons. That scattering would lower the lattice's part, above all where the spins are disordered. In our test at 300 K, MnF₂, MnO and MnTe, and NiO and Fe₂O₃ with a U, came out at 0.7 to 1.4 times their measured conductivities, but Cr₂O₃ at 3.4 times.", "The strongest bonds set the cubic forces' share, which says little of a loosely held atom.", "The carriers' medians are weighted by the heat that each mode carries, and that of the free path needn't be the product of the other two. These medians follow whichever modes still carry the heat, so more scattering can raise them.", "Branches are counted from the lowest at each wavevector.", "The phonons' mesh has 225 wavevectors, and a listed mode's share of the heat is that of all its equivalent wavevectors together. The modes nearest Γ also stand for the longer waves that the mesh misses, so their shares, and those of the lowest frequencies, depend on the mesh. The four-phonon rates are sampled at random, so the lifetime and share of a mode that is scattered mostly that way can be far off.", "Tunnelling between branches is in the conductivity, and is left out of the shares of the heat and of the medians.", "An element's sites are numbered in the order in which the structure lists them.", "The heat capacity and the diffusivity too are the vibrations' alone.", "Wavevectors q are in the reciprocal axes of the conventional cell.", "The remaining notes are on the crystal's structure and ground state.", "In our tests on oxides of divalent Mn or Ni, the gap in r²SCAN with a U was mostly too narrow, by up to 1.8 eV.", "r²SCAN+U can choose the wrong magnetic order, or give one to a crystal that really has none."], "caution": "Some of these results are doubtful; see the notes after them.", "structure": {"cell": {"a": 9.435, "c": 12.535}, "sites": [["Sr", "9d", 0.3534, 0, 0], ["Sr", "9e", 0.6648, 0, 0.5], ["Ni", "3a", 0, 0, 0], ["Ni", "6c", 0, 0, 0.2091], ["Ni", "6c", 0, 0, 0.4046], ["O", "9e", 0.1507, 0, 0.5], ["O", "18f", 0.0101, 0.8508, 0.6872], ["O", "18f", 0.0193, 0.1643, 0.1232]], "relaxed_in": "r²SCAN+U (U = 2.4 eV on Ni)", "starting_structure": "a guess, made by putting other elements into another crystal's structure, and relaxing or resizing it with learned potentials"}, "values": {"conductivity_W_per_m_K": 1.5, "conductivity_by_axis_W_per_m_K": {"a": 1.1, "b": 1.1, "c": 2.1}, "isotopically_pure_conductivity_W_per_m_K": 1.5, "conductivity_in_100_nm_grains_W_per_m_K": 1.4, "conductivity_by_axis_within_one_100_nm_grain_W_per_m_K": {"a": 1.0, "b": 1.0, "c": 2.1}, "frequency_below_which_heat_is_carried_in_100_nm_grains_cm-1": {"50%": 58, "90%": 385}, "percent_of_heat_by_the_lowest_three_branches_in_100_nm_grains": 70, "lattice_thermal_diffusivity_mm2_per_s": 0.48, "isochoric_heat_capacity_MJ_per_m3_K": 3.12, "heat_carriers": {"median_free_path_nm": 9.2, "median_speed_km_per_s": 2.8, "median_lifetime_ps": 3.0, "percent_of_heat_capacity_that_carries_half_the_heat": 0.4}, "frequency_below_which_heat_is_carried_cm-1": {"50%": 55, "90%": 329}, "percent_of_heat_by_frequency_cm-1": {"0 to 50": 47, "50 to 100": 33, "100 to 150": 4, "150 to 200": 2, "200 to 250": 2, "250 to 300": 2, "300 to 350": 1, "350 to 400": 1, "400 to 450": 2, "450 to 500": 2, "over 500": 4}, "percent_of_heat_by_branch": {"1": 23, "2": 30, "3": 21, "4": 2, "5": 2, "6": 1, "7 to 78": 21}, "modes_that_carry_the_most_heat": [{"branch": 3, "at": "q = (1/5, 0, 0)", "equivalent_wavevectors": 6, "frequency_cm-1": 47, "speed_km_per_s": 5.6, "lifetime_ps": 5.2, "percent_of_heat": 11.6}, {"branch": 2, "at": "q = (1/5, 0, 0)", "equivalent_wavevectors": 6, "frequency_cm-1": 27, "speed_km_per_s": 3.3, "lifetime_ps": 9.9, "percent_of_heat": 7.8}, {"branch": 1, "at": "q = (1/5, 0, 0)", "equivalent_wavevectors": 6, "frequency_cm-1": 22, "speed_km_per_s": 2.6, "lifetime_ps": 10, "percent_of_heat": 5.0}, {"branch": 2, "at": "q = (1/5, 0, 1/3)", "equivalent_wavevectors": 6, "frequency_cm-1": 44, "speed_km_per_s": 3.5, "lifetime_ps": 4.9, "percent_of_heat": 4.0}, {"branch": 3, "at": "q = (0, 0, 1/3)", "equivalent_wavevectors": 2, "frequency_cm-1": 60, "speed_km_per_s": 5.5, "lifetime_ps": 4.0, "percent_of_heat": 3.6}, {"branch": 1, "at": "q = (0, 1/5, 1/3)", "equivalent_wavevectors": 6, "frequency_cm-1": 36, "speed_km_per_s": 3.0, "lifetime_ps": 5.5, "percent_of_heat": 3.4}, {"branch": 3, "at": "q = (0, 1/5, 1/3)", "equivalent_wavevectors": 6, "frequency_cm-1": 68, "speed_km_per_s": 4.3, "lifetime_ps": 2.5, "percent_of_heat": 3.2}, {"branch": 2, "at": "q = (0, 1/5, 1/3)", "equivalent_wavevectors": 6, "frequency_cm-1": 43, "speed_km_per_s": 3.2, "lifetime_ps": 4.0, "percent_of_heat": 2.7}], "heat_capacity_weighted_anharmonic_linewidth_percent_of_frequency": 7.8, "cubic_forces_at_classical_thermal_displacements_percent_of_harmonic": 20, "four_phonon_percent_of_heat_carrying_phonons_scattering": 17, "tunnelling_percent_of_conductivity": 46}, "ground_state": {"method": "r²SCAN+U", "program": "dft", "energy_above_hull_meV_per_atom": 9, "magnetic_order": "ferromagnetic", "kind_of_order_is_decided_in_this_method": false}, "notes_on_the_results": {"notes": ["The conductivity would be 12% higher without four-phonon scattering, and unchanged in the relaxation-time approximation.", "Our own correction for the longest sound waves, which phono3py's mesh samples poorly, gives 11% of the conductivity.", "The grains' walls are taken to scatter every phonon. The conductivity in grains includes 0.68 W/(m K) of tunnelling, which was calculated again with the walls' scattering added to the modes' widths. The values by axis within one grain include tunnelling.", "Tunnelling isn't calculated again for the mean values without four-phonon scattering and with one isotope of each element, but is held at 0.68 W/(m K).", "By the fitted force constants, the lowest optical mode at Γ is 80 cm⁻¹, with 88% of its kinetic energy on Sr (49% on Sr2 and 39% on Sr1); and the lowest mode of the waves that double the cell, at q = (1/2, 0, 1/2), is 63 cm⁻¹, with 75% of its kinetic energy on Sr (42% on Sr2 and 33% on Sr1), 12% on Ni and 12% on O. A mode can be low because its atoms are heavy, so these shares needn't show which atom is held most loosely.", "At 600 K its phonons are strongly damped. Heat then also shifts their frequencies, which is left out, and can change the value by a third or more.", "A separate calculation of its harmonic spectrum, by frozen waves, found no imaginary mode at its own wavevectors.", "The remaining notes are on the crystal's structure and ground state.", "The magnetic order is undecided, since the lowest states are too close to rank with confidence.", "The gap depends on the order: in r²SCAN+U and on the same k-points, another state, with opposed spins and no net moment, has a gap that is 0.07 eV wider."]}, "run_times": {"this_property": ["Drawing of randomly displaced supercells: 4 s on 4 vCPUs (Intel Xeon).", "r²SCAN+U single point, 58 runs (spin-polarised): from 49 s (78 atoms, 2×2×2 k-mesh) to 5.6 min (130 atoms, 9 k-points) on 16 vCPUs (AMD EPYC), summing to 2.0 h.", "PBEsol+U single point, 5 runs (26 atoms, spin-polarised): from 25 s to 73 s (both of those: 32 k-points) on 4 vCPUs (AMD EPYC), summing to 4.3 min.", "PBEsol+U single point (26 atoms, 128 k-points, spin-polarised): 24 s on 16 vCPUs (AMD EPYC).", "PBEsol+U search for the lowest filling of the orbitals (26 atoms, 3×3×3 k-mesh, spin-polarised, light settings): 2.0 min on 4 vCPUs (AMD EPYC).", "PBEsol+U relaxation, 2 runs (26 atoms, spin-polarised): 18 s (54 k-points, 2 steps) and 19 s (32 k-points, 6 steps) on 16 vCPUs (AMD EPYC).", "PBEsol+U single point with band energies, 3 runs (26 atoms, 112 k-points, spin-polarised): from 31 s (bands at 19 k-points) to 62 s (bands at 80 k-points) on 16 vCPUs (AMD EPYC), summing to 2.3 min.", "PBEsol+U DFPT permittivity and Born charges with their ground state (26 atoms, 80 k-points, 96-point k-mesh for the field's response in a reduced basis, spin-polarised): 11 min on 16 vCPUs (AMD EPYC).", "phono3py and FourPhonon, phonon Boltzmann transport with three-phonon scattering and randomly sampled four-phonon processes, after a fit of force constants to given forces (26 atoms, 225 three-phonon q-points): 4.0 min on 16 vCPUs (Intel Xeon).", "Together these used 37 vCPU-hours."]}}